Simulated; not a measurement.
{"step": "CH2NH* → CH2* + NH*", "face": "C54-TiSi₂(131)", "about": "Part of a network of reactions for the thermal atomic layer deposition of TiSi2 on itself. The slab was cut from the crystal at rev-vdW-DF2's lattice (a = 4.805, b = 8.267, c = 8.541 Å), and is 7.5 Å thick, with its lowest 50% of atoms held and Si and Ti outermost. In rev-vdW-DF2 its surface energy is 10% above that of the lowest face that was tried, (111), at chemical potentials midway between those of the film's equilibria with its two neighbouring solids. In rev-vdW-DF2's tests of this slab with Cl, CO and an adatom, a finer k-mesh than the energies' moved an energy of adsorption by up to 0.01 eV (0.8%), a wider cell (where the site was the same) by 0.008 eV (0.5%), and more held layers by 0.01 eV (0.7%), where the percentages are of those energies' mean size. By rev-vdW-DF2's static energies this ending would take up more Si even at the film's Si-poor limit, so a lone fragment here binds to a face that would probably be partly covered. The film is taken to be this form of the crystal, though it may grow in another, or be amorphous.", "method": "Plane-wave PAW DFT in our DFT code. rev-vdW-DF2 made the structures and vibrations, from starts that learned potentials proposed, and r²SCAN+rVV10, optB88-vdW and RPBE are single points on those structures. optB88-vdW is close kin to rev-vdW-DF2, so their agreement shows little, and RPBE has no dispersion, so it binds large fragments too weakly. A star marks what is adsorbed. Each fragment is alone in its cell on a clean face, where a film that grows is crowded and rough. Energies are electronic, with no zero-point energy unless they say so. The slab is Ti24Si48, with its lowest 36 atoms held, in a cell of 1.11 nm² by 22.5 Å, with a dipole correction. Its k-mesh is 2×2 shifted for structures and 3×3 shifted for energies, which are extrapolated from a Gaussian smearing of 0.2 eV. Each energy had a search for lower electronic states. rev-vdW-DF2's also tested for a magnet, and the other methods have spin only where it found one. Wavenumbers are with the slab held still, so by the reduced mass the stretch of a bond to one of its atoms is too low, by up to about half where that atom is much the lighter. Reactants and products are each at their lowest found, and apart, from runs that aren't among those timed here. Free molecules and solids were relaxed in rev-vdW-DF2 too, in cells and meshes of their own, and each method has one cutoff for them and the slab. Atoms count as bonded within 1.22 times the sum of their covalent radii plus 0.1 Å, and hollows of different stacking aren't told apart.", "search": "The learned potential PET-MAD began 18 scans and 40 guesses with the bonds half made, and refined the lowest, which it also tried at 24 other places. Another learned potential climbed from 32 copies of the lowest tops. DFT tried 4 of the lowest paths, and a lower one may exist. Moves between sites and conformers are taken to be faster than the step. One calculator jumped between all these structures, which is the likely cause of any warning on its trajectory's energy.", "known_errors": ["Against 15 barriers of small molecules on Ru, Rh, Ir and NiAl, derived from measurements (three are those of functionals that match molecular beams, one of them RPBE), the mean absolute error was 0.41 eV (46% of the mean size) in rev-vdW-DF2, 0.50 (55%) in r²SCAN+rVV10, 0.35 (39%) in optB88-vdW and 0.16 (18%) in RPBE. On average rev-vdW-DF2 put the 7 from the gas 0.56 eV (77%) too low, the 5 splittings on the surface 0.29 eV (31%) too low and the 3 recombinations 0.28 eV (22%) too high. In rev-vdW-DF2, 29 differences between them of over 0.2 eV (0.87 on average) were 58% off, and 86% had the right sign. So rev-vdW-DF2 missed our pass mark (0.2 eV and 25%, with differences under 50% off and 85% right in sign). RPBE met it. Trends between faces are barely tested. No measured case had a halogen, a precursor or a large ligand, or was on Mo or a silicide.", "A random 162 steps were searched again on PET-MAD alone, about three times as hard and from another seed. In rev-vdW-DF2 its top was over 0.1 eV lower (about 14% of a typical barrier) in 24, and that much higher in 11. Only 10 of the lower ones were converged saddles that lead to the products, and those were at most 0.5 eV lower.", "As a test of the program alone, VASP made r²SCAN+rVV10 single points on the same structures for 1099 steps of smaller fragments without spin. Its barriers differed from our DFT code's by a mean 0.004 eV (0.6% of their mean size), and by at most 0.03."], "outcome": "The top is a saddle that was converged on DFT's forces, with a negative curvature along its mode. DFT relaxations from its two sides gave the structures before and after it. Those could stop at 0.05 eV/Å, so either may be a shelf and no true minimum.", "top_above_the_reactants_eV": {"rev-vdW-DF2": 1.16, "r²SCAN+rVV10": 1.21, "optB88-vdW": 1.09, "RPBE": 1.21, "range": "0.12 eV, 10% of their mean size (0.12 eV without RPBE)"}, "top_above_the_free_molecule_eV": {"rev-vdW-DF2": -1.1, "r²SCAN+rVV10": -1.23, "optB88-vdW": -1.15, "RPBE": -0.27, "range": "0.96 eV, 102% of their mean size (0.13 eV without RPBE)", "signs": "agree"}, "reaction_energy_eV": {"rev-vdW-DF2": -1.03, "r²SCAN+rVV10": -1.16, "optB88-vdW": -1.05, "RPBE": -0.91, "range": "0.25 eV, 24% of their mean size (0.13 eV without RPBE)", "signs": "agree"}, "rates": {"about": "By transition-state theory, at kT/h over the highest in free energy of the top and the two sides, with no tunnelling, diffusion or count of equivalent paths. Where two fragments meet, a constant is per site, and is to be multiplied by both coverages. The adsorbate's atoms vibrate harmonically on a rigid slab, with imaginary modes and those under 50 cm⁻¹ raised to that, which understates the entropy of what is loosely bound.", "°C": [200, 300, 400], "forward": {"rev-vdW-DF2_zero_point_change_to_the_top_eV": -0.15, "rev-vdW-DF2_prefactor_over_the_top_at_300_°C_per_s": "3.8e+13", "log10_rate_constant_per_s": {"rev-vdW-DF2": [2.7, 4.7, 6.2], "r²SCAN+rVV10": [2.1, 4.2, 5.7], "optB88-vdW": [3.4, 5.3, 6.7], "RPBE": [2.1, 4.2, 5.7], "range": [1.3, 1.1, 1.0], "range_without_RPBE": [1.3, 1.1, 1.0]}}, "backward": {"rev-vdW-DF2_zero_point_change_to_the_top_eV": 0.0, "rev-vdW-DF2_prefactor_over_the_top_at_300_°C_per_s": "1.9e+13", "log10_rate_constant_per_s": {"rev-vdW-DF2": [-10.0, -5.9, -3.0], "r²SCAN+rVV10": [-12.0, -7.6, -4.4], "optB88-vdW": [-9.5, -5.5, -2.6], "RPBE": [-9.3, -5.4, -2.5], "range": [2.7, 2.2, 1.9], "range_without_RPBE": [2.5, 2.1, 1.8]}}, "from_the_gas": {"about": "Of an ideal gas that is trapped at every collision, and then either leaves or takes this step, on 15 sites a nm².", "collisions_per_site_and_s_at_10_Pa": [15000.0, 14000.0, 13000.0], "log10_chance_per_collision": {"rev-vdW-DF2": [0.0, 0.0, 0.0], "r²SCAN+rVV10": [0.0, 0.0, 0.0], "optB88-vdW": [0.0, 0.0, 0.0], "RPBE": [-1.1, -1.5, -1.8], "range": [1.1, 1.5, 1.8], "range_without_RPBE": [0.0, 0.0, 0.0]}}}, "in_rev-vdW-DF2": {"apart": {"CH2NH*": "C to 1 Si; N to 1 Si and 1 Ti", "CH2*": "C to 1 Si and 2 Ti; H to 1 Ti", "NH*": "N to 1 Si and 2 Ti"}, "along_the_path": {"before": {"eV_against_the_top_on_the_structures_mesh": -0.66, "parting_C1–N4_Å": 1.48, "bonded": "C to 1 Ti; N to 1 Si and 2 Ti"}, "top": {"eV_against_the_top_on_the_structures_mesh": 0.0, "parting_C1–N4_Å": 2.11, "bonded": "C to 1 Ti; N to 1 Si and 2 Ti"}, "after": {"eV_against_the_top_on_the_structures_mesh": -1.47, "parting_C1–N4_Å": 3.53, "bonded": "C to 1 Si and 1 Ti; N to 1 Si and 2 Ti"}}, "at_the_top": {"bonds_to_the_slab_Å": {"C1–Ti(s)": [2.01], "N4–Si(s)": [1.78], "N4–Ti(s)": [2.11, 2.27]}, "own_bonds_Å": {"C1–H2": 1.1, "C1–H3": 1.11, "N4–H5": 1.02}, "bader_charge_e": -1.47, "bader_charges_e": {"C1": -0.37, "H2": 0.04, "H3": 0.03, "N4": -1.56, "H5": 0.39}, "work_function_eV": {"clean": 4.38, "with_it": 4.12}, "d_band_centre_of_the_bonded_atoms_when_clean_eV": 1.09, "largest_move_of_a_slab_atom_Å": 0.19, "wavenumbers_cm-1": "312i 90 266 323 378 529 537 654 689 863 929 1291 2931 3042 3422", "structure_Å": "C1 0.00 0.00 2.00; H2 0.82 0.42 2.60; H3 -0.64 -0.65 2.62; N4 1.04 -1.54 1.01; H5 1.23 -1.89 1.95; Ti(s) -0.33 -0.02 0.02; Ti(s) 0.56 -2.86 -0.57; Si(s) 2.34 -0.98 -0.07"}}, "notes": ["No barrier was sought between the gas and its adsorbed state."], "run_times": ["a search for a fragment's poses with the learned potential PET-MAD (77 atoms): 162 s on 16 vCPUs (AMD EPYC).", "a search for a step's saddles with the learned potential PET-MAD (77 atoms): 1,083 s on 16 vCPUs (AMD EPYC).", "rev-vdW-DF2 search for a saddle and its ends in our DFT code, with the learned potential PET-MAD choosing the steps, 2 runs (77 atoms): 375 to 594 s each on 16 vCPUs (AMD EPYC, Intel Xeon).", "rev-vdW-DF2 relaxation of a slab in our DFT code (72 atoms): 31 s on 16 vCPUs (AMD EPYC).", "rev-vdW-DF2 single point on a slab in our DFT code, with a search for lower electronic states, 3 runs (72 to 77 atoms): 17 to 208 s each on 16 vCPUs (AMD EPYC, Intel Xeon).", "r²SCAN+rVV10 single point on a slab in our DFT code, with a search for lower electronic states, 2 runs (72 to 77 atoms): 97 to 207 s each on 16 vCPUs (AMD EPYC, Intel Xeon).", "optB88-vdW single point on a slab in our DFT code, with a search for lower electronic states, 2 runs (72 to 77 atoms): 39 to 41 s each on 16 vCPUs (AMD EPYC, Intel Xeon).", "RPBE single point on a slab in our DFT code, with a search for lower electronic states, 2 runs (72 to 77 atoms): 38 to 39 s each on 16 vCPUs (AMD EPYC, Intel Xeon).", "searches for saddles and their ends with a learned potential, and not DFT (77 atoms): 19 s on one shared H100.", "rev-vdW-DF2 force constants of an adsorbate by finite differences in our DFT code (77 atoms): 439 s on 16 vCPUs (Intel Xeon)."]}